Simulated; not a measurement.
{"formula": "Pb2NbO2(SeO3)2Cl", "space_group": "P2_1", "property": "point defect", "of": {"defect": "Cl vacancy"}, "method": {"name": "HSE06 supercell at one k-point, with the atoms held where r²SCAN left them after a search in PBEsol, and corrected for its size", "program": "VASP 6.6.1, with our DFT code for the band gap and the permittivities, and pydefect 0.10.1 for the correction", "known_error": "Seven anion vacancies' levels were 0.5 eV from measured ones on average."}, "notes": ["Charges from +1 to −1 were calculated, in a supercell of 56 atoms whose images lie 10.2 Å apart. There, at one mean-value k-point, away from Γ, VASP relaxed five defect structures with PBEsol, and then, with r²SCAN, the best at each charge that the defect held. A relaxation stops, often at its first step in the second functional, once it is predicted to gain under 4 meV more in the first or 8 meV in the second, and that gain is counted. One that runs out of steps may have up to 50 meV left. The size correction (after Kumagai and Oba) uses a static permittivity of 13 to 29 by axis.", "In such a compound of Nb and Pb, HSE06's gap may be too wide as well as too narrow, and the levels' depths err with it.", "The remaining notes are on the crystal's structure and ground state.", "The gap in r²SCAN is typically 20 to 30% too narrow, by our tests."], "caution": "Some of these results are doubtful; see the notes after them.", "structure": {"cell": {"a": 8.656, "b": 5.429, "c": 10.803, "beta": 112.31}, "sites": [["Pb", "2a", 0.1837, 0, 0.202], ["Pb", "2a", 0.3122, 0.4523, 0.5213], ["Nb", "2a", 0.342, 0.4465, 0.9302], ["Se", "2a", 0.1142, 0.9479, 0.7932], ["Se", "2a", 0.483, 0.4443, 0.2715], ["Cl", "2a", 0.1421, 0.9306, 0.4523], ["O", "2a", 0.0918, 0.3998, 0.2654], ["O", "2a", 0.1262, 0.2184, 0.8807], ["O", "2a", 0.1759, 0.7344, 0.923], ["O", "2a", 0.3185, 0.3815, 0.1267], ["O", "2a", 0.3289, 0.505, 0.7648], ["O", "2a", 0.421, 0.6967, 0.3339], ["O", "2a", 0.4383, 0.2198, 0.3672], ["O", "2a", 0.4695, 0.1415, 0.9637]], "relaxed_in": "r²SCAN", "starting_structure": "a measured one from the Crystallography Open Database"}, "values": {"host_band_gap_eV": 3.59, "stable_charges": null, "transition_levels": [{"charges": "+1/0", "above_valence_band_eV": null, "below_conduction_band_eV": null}]}, "ground_state": {"method": "r²SCAN", "program": "our DFT code", "energy_above_hull_meV_per_atom": 0, "magnetic_order": "none"}, "notes_on_the_results": {"notes": ["VASP then ran HSE06 on two of the defect's structures and on the perfect cell, with the atoms held. Those are the states that were stable in r²SCAN or might become so, and the hybrid hasn't tested any other charge. The valence-band top is the perfect cell's highest level, moved by r²SCAN's step from its k-point to the true top, and the gap of 3.6 eV is HSE06's by our DFT code. These values leave out spin–orbit coupling, which hardly changes the ground state's gap.", "The study in r²SCAN has these doubts. An electron traps itself beside it by 0.24 eV, and in the perfect crystal by 0.17 eV, so the defect hardly binds it, and the energy and levels at a charge of 0 aren't counted. The hybrid ran only on its structures, so a level beside a charge of 0 isn't settled here either.", "As the Fermi level rises through the gap, the defect's charge seems to go from +1 to 0. (+1/0) isn't settled, and came out 3.43 eV above the valence-band top and 0.16 eV below the conduction-band bottom. No negative state was found to be stable in the gap (but no starting structure put a second electron into the first one's distortion).", "Counting from the valence-band top, the study from r²SCAN's energies, in the same gap, has (+1/0) at 3.35 eV. That study's energy at a charge of 0 isn't plain r²SCAN's, whose self-interaction tends to spread a carrier. The trapped electron's energy is taken from its orbital, as calculated in the same structure without that carrier. Not all of that study's levels are settled.", "At a charge of +1, its 3 nearest Pb (at first 2.89 to 3.15 Å away) move by 0.1 to 0.4 Å outwards, its 4 nearest O (at first 3.18 to 3.45 Å away) move by up to 0.2 Å inwards, and its nearest Se (at first 3.48 Å away) moves by under 0.05 Å on average. At a charge of 0, with one unpaired electron and 70% of the atoms' spin on one Nb, its 3 nearest Pb (at first 2.89 to 3.15 Å away) move by up to 0.4 Å outwards, its 4 nearest O (at first 3.18 to 3.45 Å away) move by up to 0.2 Å inwards, and its nearest Se (at first 3.48 Å away) moves by under 0.05 Å on average.", "At a charge of 0, HSE06 leaves a force of 2.0 eV/Å, net of any in the perfect cell, on an atom, so that state might gain up to some tenths of an eV by relaxing."]}, "run_times": {"this_property": ["Our DFT code, r²SCAN single point (28 atoms, 24 k-points): 23 s on 4 vCPUs (AMD EPYC).", "Our DFT code, r²SCAN single point (28 atoms, 96 k-points): 22 s on 16 vCPUs (AMD EPYC).", "Our DFT code, HSE06 single point with band energies (28 atoms, 30 k-points, bands at 2 k-points): 3.6 min on 32 vCPUs (Intel Xeon).", "Our DFT code, r²SCAN single point with band energies (28 atoms, 50 k-points, bands at 4 k-points): 15 s on 16 vCPUs (AMD EPYC).", "Our DFT code, r²SCAN DFPT Γ-point phonons, permittivity and Born charges with their ground state (28 atoms, 36 k-points, further k-points of its own for the field's response): 2.9 min on 16 vCPUs (AMD EPYC).", "pydefect, finite-size charge corrections, 12 runs: 2 to 4 s each on 4 vCPUs, summing to 33 s.", "Its runs, timed or not, include those on the perfect crystal, and the semilocal search for the defect's structures."]}}